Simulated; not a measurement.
{"formula": "FeAl3Si2", "space_group": "Pbcn", "property": "a calculation that gave no result", "of": {"calculation": "a core-hole calculation", "settings": {"element": "Al", "functional": "hse06"}}, "method": {"name": "a core-hole calculation in HSE06, for the crystal as relaxed in r²SCAN", "program": "dft"}, "notes": ["The remaining notes are on the crystal's structure and ground state.", "r²SCAN puts the magnetic metals Cr, Fe and Co too low in energy beside many of their compounds, so one that has been made can seem unstable, most of all where that element is among its competing phases."], "structure": {"cell": {"a": 6.022, "b": 6.025, "c": 9.408}, "sites": [["Fe", "4c", 0, 0.0118, 0.25], ["Al", "4a", 0, 0, 0], ["Al", "8d", 0.1397, 0.3675, 0.1366], ["Si", "8d", 0.1636, 0.3275, 0.8451]], "relaxed_in": "r²SCAN", "starting_structure": "a calculated one from the Materials Project"}, "ground_state": {"method": "r²SCAN", "program": "dft", "energy_above_hull_meV_per_atom": 16, "magnetic_order": "none"}, "notes_on_the_results": {"notes": ["The DFT code gave no binding energy, since with the hole the supercell's moments or occupations changed by more than it allows for a hole."]}, "run_times": {"this_calculation": ["HSE06 single point (24 atoms, 64 k-points): 5.1 min on 16 vCPUs (AMD EPYC).", "HSE06 ΔSCF core-level binding energy from a ground state and a spin-polarised core-hole run, with its final state rejected (48 atoms, 32 k-points): 64 min on 32 vCPUs (AMD EPYC).", "Together these used 35 vCPU-hours."]}}